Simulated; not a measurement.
{"property": "formation energy and charge levels of a defect in a 2D semiconductor or insulator", "host": "monolayer WTe₂ (2H)", "formula": "WTe2", "defect": "Au on a site of Te", "symbol": "Au_Te", "series": ["Atoms on a site of Te, in monolayer WTe₂, with what is put in changing", "Monolayers with Au on the site of an anion, with the host changing"], "method": "Plane-wave PAW DFT in our DFT code, on a free-standing monolayer that repeats only in its plane, with no symmetry and no vibrations. r²SCAN+rVV10 made 82 rough relaxations in a cell of 36 sites at one k-point, from different sites, remade bonds, random moves and net spins, and from the lowest neutral shapes among 120 relaxations in a learned potential. The search had no starts from the learned potential PET-MAD. In 3,051 other cases its starts gave a neutral form over 0.1 eV (4% of a typical gap) below the other first starts' in 1.0%, and such a form of another defect in 2.4%. That test covered only neutral states. r²SCAN+rVV10 relaxed the lowest few at each charge in the main cell of 108 sites at Γ, and HSE06, which has no dispersion here, relaxed the lowest few of those, and each charge's shape at the next. r²SCAN+rVV10 also tried HSE06's lowest. rev-vdW-DF2 relaxed only r²SCAN+rVV10's lowest, or failing that HSE06's. Each of these three functionals has its own lattice, which is held. Forces were brought under 0.025 eV/Å. The charges from −2 to +2 were tried. The screened hybrid is a single point on HSE06's structure. It is r²SCAN with a share of exact exchange that follows the sheet's calculated screening, from 5% at short range to 100% at long range. Spin–orbit coupling is only in the values that name it, which are single points with any moment along the normal. Each listed charge's lowest state in the main cell was tested by our DFT code's search for lower electronic states. A charged cell is corrected to a lone defect by our own form of the dielectric-slab correction (after Komsa and others, Phys. Rev. X 4, 031044), with r²SCAN+rVV10's static polarisabilities and the far atoms' potentials.", "lab_check_and_known_error": "This kind missed its lab check for levels, sites and ionisation energies, and passed it for the type of doping. The levels were measured by tunnelling in Mo and W dichalcogenides on substrates, while these sheets are free, and are themselves uncertain by 0.1 to 0.35 eV. With spin–orbit shifts added, HSE06's one-electron levels missed 21 measured depths by 0.30 eV on average (14% of the gap, against a mark of 10%), mostly by being shallower, and ordered 87% of clearly different pairs rightly. Its charge transition levels missed 12 by 0.29 eV (15%), the screened hybrid's by 0.27 (14%), and both ordered only 55% rightly. HSE06 had the measured type of doping in 24 of 26 cases, and the site, shape or spin in 10 of 14, some of them measured on thicker crystals, and two hosts' ionisation energies missed by 3% on average. Before doubtful measurements were set aside those were 25 of 29, 10 of 15 and, for three hosts, 6%. No formation energy was checked against a measurement. In r²SCAN+rVV10, and mostly in Mo and W dichalcogenides, a cell about twice as large moved formation energies and levels by 0.02 eV on average (under 1% of the mean energy or gap), though a shallow carrier's can move by 0.2. In that functional VASP repeated 49 formation energies to 0.02 eV on average (0.7% of their mean size), and 99 levels to under 0.01 eV (0.3% of the gap). In 59 cases from across this kind, a search with three times the starts found an HSE06 state that was over 0.1 eV lower (4% of a typical gap) at 10 of 195 charges, by up to 0.85 eV, though at none in a Mo or W dichalcogenide.", "definitions": "A defect counts as named while its guests stay near their sites and no other atom leaves its own by most of a bond. Other defects of the same atoms, such as swaps, weren't searched in full. Charge transition levels are thermodynamic, between the lowest shapes and spins found at each charge, and include the weakly screened energy of charging a sheet in vacuum. Of the band gaps, only the screened hybrid's and G₀W₀'s have that energy too, so a level just beyond another method's edge (a negative depth) can be inside a free sheet's gap. The screened hybrid's depths can be a few tenths of an eV too large, as its gap is mostly wider than G₀W₀'s and lacks spin–orbit coupling. A substrate or a dielectric would narrow the gap, and make donors and acceptors shallower. A carrier spreads over the cell if its mean weight on the outer half of the atoms is over 60% of that on all. A charge that is only such a carrier isn't counted, and a method that doesn't hold a charge has no value for its levels. A defect that is positive at mid-gap acts as a donor, and one that is negative as an acceptor, while a neutral one may still be a deep trap. There two charges are given where a level lies within 0.1 eV, and a neutral defect's spread carrier counts as given up. The screening length is 2π times the in-plane polarisability. One-electron levels are Kohn–Sham eigenvalues above that method's valence band, aligned by the far atoms with no charge correction. They're among the ten bands on either side of the last filled one, less those that spread over the cell. Without spin or spin–orbit coupling each holds two electrons. HSE06's solid reservoirs have r²SCAN+rVV10's cells, which are scaled to its own minimum unless they hold layers, chains or molecules. In a limit that is rich in one of the host's elements, the monolayer sets the other's, and no further compound is considered. A method in which the monolayer is unstable against its elements has no such limits. Heights count from the bent sheet, and nearest atoms are in Å from the defect's middle, with z along the normal. Moments are Hirshfeld's. A small v is a vacancy.", "notes": ["This semiconducting 2H form of WTe₂ is metastable. In r²SCAN+rVV10 the 1T′ monolayer is 0.12 eV lower for each formula unit.", "In r²SCAN+rVV10 the level to the charge +2 lies well inside the valence band, and isn't listed.", "In r²SCAN+rVV10 the level to the charge -2 lies well inside the conduction band, and isn't listed."], "host_values": {"lattice_constants_Å": {"HSE06": [3.52], "r²SCAN+rVV10": [3.538], "rev-vdW-DF2": [3.541]}, "bonds_in_HSE06_Å": {"W–Te": [2.71]}, "band_gap_eV": {"HSE06": 1.53, "screened hybrid": 1.9, "r²SCAN+rVV10": 1.18, "rev-vdW-DF2": 1.1, "r²SCAN+rVV10 with spin–orbit coupling": 0.86, "G₀W₀ from r²SCAN, on HSE06's structure": 1.71}, "valence_band_from_the_vacuum_eV": {"HSE06": -5.0, "screened hybrid": -5.2, "r²SCAN+rVV10": -4.88, "rev-vdW-DF2": -4.9, "r²SCAN+rVV10 with spin–orbit coupling": -4.59}, "static_screening_length_in_r²SCAN+rVV10_Å": 61.4, "carriers_trapped_by_the_perfect_sheet": {"about": "In the same cells and methods, the sheet with no defect was searched for a pair of holes or of electrons that traps itself, from joined atoms and broken bonds, and in HSE06 for a single carrier, from a few distortions. A positive depth means that they are lower trapped than in the band, and a negative one that the state is metastable. No barrier to trapping was calculated, and none of this was checked against a measurement.", "states": [{"carriers": "an electron", "structure_in_HSE06": "No bond is made or broken. The largest moment is 0.49 μB, on W.", "transition": "(0/-1)", "below_the_conduction_band_eV": {"HSE06": -0.28, "screened hybrid": -0.08}}]}, "formation_energy_eV_per_formula_unit": {"HSE06": -0.39, "r²SCAN+rVV10": 0.01, "rev-vdW-DF2": 0.06}}, "formation_energy_when_neutral_eV": {"from fcc Au and solid Te (P3_121)": {"HSE06": 2.63, "r²SCAN+rVV10": 2.64, "rev-vdW-DF2": 2.35}, "on the two limits": "They are lower bounds, since a guest's own compounds with the host's elements may form first, which can raise them by several eV.", "W-rich, with Au from fcc Au": {"HSE06": 2.43}, "Te-rich, with Au from fcc Au": {"HSE06": 2.63}}, "charge_with_the_Fermi_level_at_mid_gap": {"HSE06": "0", "screened hybrid": "0", "r²SCAN+rVV10": "0", "rev-vdW-DF2": "0"}, "charges_stable_within_the_gap": {"HSE06": [1, 0, -1], "screened hybrid": [1, 0, -1]}, "charge_transition_levels": [{"transition": "(+1/0)", "from_the_vacuum_eV": {"HSE06": -4.52, "screened hybrid": -4.51, "r²SCAN+rVV10": -4.55, "rev-vdW-DF2": -4.57, "r²SCAN+rVV10 with spin–orbit coupling": -4.54}, "above_the_valence_band_eV": {"HSE06": 0.48, "screened hybrid": 0.69, "r²SCAN+rVV10": 0.33, "rev-vdW-DF2": 0.32, "r²SCAN+rVV10 with spin–orbit coupling": 0.05}, "below_the_conduction_band_eV": {"HSE06": 1.05, "screened hybrid": 1.21, "r²SCAN+rVV10": 0.85, "rev-vdW-DF2": 0.77, "r²SCAN+rVV10 with spin–orbit coupling": 0.8}}, {"transition": "(0/-1)", "from_the_vacuum_eV": {"HSE06": -3.83, "screened hybrid": -3.81, "r²SCAN+rVV10": -3.85, "rev-vdW-DF2": -3.84, "r²SCAN+rVV10 with spin–orbit coupling": -3.85}, "above_the_valence_band_eV": {"HSE06": 1.17, "screened hybrid": 1.39, "r²SCAN+rVV10": 1.03, "rev-vdW-DF2": 1.05, "r²SCAN+rVV10 with spin–orbit coupling": 0.74}, "below_the_conduction_band_eV": {"HSE06": 0.36, "screened hybrid": 0.51, "r²SCAN+rVV10": 0.15, "rev-vdW-DF2": 0.04, "r²SCAN+rVV10 with spin–orbit coupling": 0.12}}], "agreement_of_the_methods": "HSE06, r²SCAN+rVV10 and rev-vdW-DF2 agree on the sign of the formation energy from the elements, and span 0.29 eV, or 11% of the largest. HSE06, screened hybrid, r²SCAN+rVV10 and rev-vdW-DF2 agree on its charge at mid-gap. From the vacuum, the 4 functionals' (+1/0) levels span 0.06 eV, or 4% of HSE06's gap. From the vacuum, the 4 functionals' (0/-1) levels span 0.04 eV, or 3% of HSE06's gap.", "states": [{"charge": 1, "method": "HSE06", "net_spin_μB": 0, "structure": "One Au lies 0.05 Å inwards from a site of Te, with 3 W at 2.74 Å.", "Bader_charges_e": ["Au -0.40"], "one_electron_levels_in_the_gap_eV": {"HSE06": ["1.03 (×2): empty, 59% on W, 29% on Te, 12% on Au"], "r²SCAN+rVV10 with spin–orbit coupling": ["0.38 (×2): empty", "0.45 (×2): empty"]}, "charge_correction_eV": 0.67, "nearest_atoms": ["Au 0.00 0.00 1.72", "W 0.00 -2.07 -0.07", "W 1.79 1.04 -0.07", "W -1.79 1.04 -0.07", "Te 1.73 -3.00 1.80", "Te -1.73 -3.00 1.80", "Te 3.47 0.00 1.80", "Te 1.73 3.01 1.80", "Te -1.73 3.01 1.80", "Te -3.47 0.00 1.80", "Te 0.00 0.00 -1.82"]}, {"charge": 0, "method": "HSE06", "net_spin_μB": 1, "structure": "One Au lies 0.11 Å inwards and 0.08 Å sideways from a site of Te, with 3 W at 2.73 Å.", "largest_moments_μB": ["W 0.44", "W 0.42", "Au 0.11", "W -0.11"], "Bader_charges_e": ["Au -0.45"], "one_electron_levels_in_the_gap_eV": {"HSE06": ["0.47: up, filled, 59% on W, 29% on Te, 12% on Au", "1.17: up, empty, 62% on W, 28% on Te, 11% on Au", "1.29: down, empty, 62% on W, 28% on Te, 10% on Au", "1.36: down, empty, 60% on W, 29% on Te, 11% on Au"], "r²SCAN+rVV10 with spin–orbit coupling": ["0.24: filled", "0.57: empty", "0.64: empty", "0.70: empty"]}, "nearest_atoms": ["Au 0.00 0.00 1.66", "W 1.83 1.05 -0.05", "W 0.14 -2.10 -0.08", "W -1.76 1.16 -0.08", "Te -1.65 -2.97 1.78", "Te -3.40 0.06 1.79", "Te 0.04 0.02 -1.79", "Te 1.78 3.04 1.79", "Te 3.53 0.02 1.80", "Te 1.83 -2.99 1.82", "Te -1.68 3.07 1.82"]}, {"charge": -1, "method": "HSE06", "net_spin_μB": 2, "structure": "One Au lies 0.19 Å inwards from a site of Te, with 3 W at 2.73 Å.", "largest_moments_μB": ["W 0.56", "W 0.56", "W 0.56", "Au 0.22", "W -0.12", "W -0.12", "W -0.12"], "Bader_charges_e": ["Au -0.50"], "one_electron_levels_in_the_gap_eV": {"HSE06": ["0.62 (×2): up, filled, 59% on W, 29% on Te, 12% on Au"], "r²SCAN+rVV10 with spin–orbit coupling": ["0.37: filled", "0.41: filled"]}, "charge_correction_eV": 0.65, "nearest_atoms": ["Au 0.00 0.00 1.58", "W 0.00 -2.16 -0.08", "W 1.87 1.09 -0.08", "W -1.88 1.09 -0.08", "Te 0.00 0.00 -1.75", "Te -1.74 3.02 1.80", "Te 1.74 3.02 1.80", "Te -3.48 0.00 1.80", "Te 3.48 0.00 1.80", "Te -1.74 -3.01 1.80", "Te 1.74 -3.01 1.80"], "next_states_found": [{"higher_by_eV": {"HSE06": 0.12}, "net_spin_μB": 0, "structure": "One Au lies 0.17 Å inwards and 0.08 Å sideways from a site of Te, with 3 W at 2.69 and 2.73 (×2) Å. Its moments are opposed (a broken-symmetry state), so this isn't a true gap between multiplets."}]}], "lowest_neutral_shapes_of_the_search": [{"method": "r²SCAN+rVV10, roughly, in the small cell", "above_the_lowest_eV": 0.0, "net_spin_μB": 1, "structure": "One Au lies 0.19 Å inwards and 0.11 Å sideways from a site of Te, with 3 W at 2.72 Å."}, {"method": "r²SCAN+rVV10, roughly, in the small cell", "above_the_lowest_eV": 1.72, "net_spin_μB": 1, "structure": "One W lies 0.27 Å from the sheet's middle plane, in a hollow, with 1 Au at 2.62 Å, 3 W at 2.63, 2.67 and 3.86 Å and 6 Te at 2.69 (×2), 2.72, 2.92, 2.96 and 3.43 Å. One Au lies 0.70 Å inwards and 1.31 Å sideways from a site of Te, with 3 W at 2.62 (×2) and 3.01 Å and 2 Te at 2.81 and 2.83 Å. From it, that site's other neighbours are 1 W at 3.60 Å. A site of W is empty, and around it Te–Te is 3.58 (×2), 3.60, 3.66, 3.68 and 4.02 Å, against 3.54 and 3.60 Å in the perfect sheet. Those two sites are 2.72 Å apart. Of the host's atoms, these have drawn together: W–W from 3.54 to 3.16 Å and W–W from 3.54 to 3.18 Å."}, {"method": "r²SCAN+rVV10, roughly, in the small cell", "above_the_lowest_eV": 1.77, "net_spin_μB": 1, "structure": "One W lies 0.22 Å from the sheet's middle plane, in a hollow, with 2 W at 2.66 Å, 6 Te at 2.69, 2.71, 2.73, 2.92, 3.06 and 3.09 Å and 1 Au at 2.70 Å. One Au lies 0.37 Å sideways from a site of Te, with 3 W at 2.70 (×2) and 2.75 Å and 2 Te at 3.17 and 3.26 Å. A site of W is empty, and around it Te–Te is 3.41, 3.43, 3.58, 3.63 and 3.71 (×2) Å, against 3.54 and 3.60 Å in the perfect sheet. Those two sites are 2.72 Å apart. Of the host's atoms, these have drawn together: W–W from 3.54 to 3.18 Å."}], "run_times": ["r²SCAN+rVV10 single point in our DFT code (36 atoms): 15 s on 4 vCPUs (AMD EPYC).", "r²SCAN+rVV10 rough relaxations of the search, up to eight in turn, in our DFT code, 17 runs (36 atoms): 94 to 2,726 s each on 4 vCPUs (AMD EPYC 9755).", "relaxations with a learned potential, and not DFT (36 atoms): 5 s on one shared H100.", "r²SCAN+rVV10 single point in our DFT code, 5 runs (108 atoms): 45 to 363 s each on 16 vCPUs (AMD EPYC, AMD EPYC 9755).", "r²SCAN+rVV10 relaxation in our DFT code, 11 runs (108 atoms): 164 to 877 s each on 16 vCPUs (AMD EPYC 9755, Intel Xeon Platinum 8375C).", "HSE06 single point in our DFT code (108 atoms): 13 s on one H100.", "HSE06 relaxation in our DFT code, 5 runs (108 atoms): 14 to 35 s each on one H100.", "HSE06 search for a lower electronic state in our DFT code, 3 runs (108 atoms): 47 to 56 s each on one H100.", "r²SCAN+rVV10 search for a lower electronic state in our DFT code, 4 runs (108 atoms): 751 to 2,967 s each on 16 vCPUs (AMD EPYC 9755).", "screened hybrid single point in our DFT code (108 atoms): 33 s on one H200.", "screened hybrid single point with a search for a lower electronic state in our DFT code, 3 runs (108 atoms): 53 to 139 s each on one H100.", "rev-vdW-DF2 single point in our DFT code (108 atoms): 26 s on 16 vCPUs (AMD EPYC).", "rev-vdW-DF2 relaxation with a search for a lower electronic state in our DFT code, 3 runs (108 atoms): 111 to 596 s each on 16 vCPUs (AMD EPYC 9755).", "r²SCAN+rVV10 spin–orbit single point in our DFT code (108 atoms): 17 s on one H200.", "r²SCAN+rVV10 spin–orbit single point with a search for a lower electronic state in our DFT code, 3 runs (108 atoms): 25 to 67 s each on one H100."]}